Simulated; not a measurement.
{"formula": "Na3CeY2O6", "space_group": "C2/m", "property": "magnetic ground state among collinear orders", "method": {"name": "r²SCAN+U (U = 1 eV on Ce)", "program": "dft", "known_error": "On oxides and halides of Ce and uranium we have tested it on only two measured magnets, which are too few to give its error."}, "notes": ["The moments are spins alone, and a site's is that within a sphere whose radius is about 0.4 of its atom's shortest bond.", "The electrons with a U may settle in several states, and this is the lowest that a search found in this cell. The moment on Ce is the spin alone, without the orbital moment, which opposes the spin and is usually larger.", "In our tests on UO₂, CeO₂ and CeF₃, the gap in r²SCAN+U was about 1 to 3 eV too narrow (against the measured gaps in Chen and Kaltsoyannis, J. Phys. Chem. C 126, 11426, 2022; Lukens et al., Chemical Science, 2023; and Itoh et al., Journal of Luminescence, 2009)."], "caution": "Some of these results are doubtful; see the notes after them.", "structure": {"cell": {"a": 6.01, "b": 10.418, "c": 5.866, "beta": 109.88}, "sites": [["Na", "2a", 0, 0, 0], ["Na", "4g", 0, 0.3288, 0], ["Ce", "2d", 0, 0.5, 0.5], ["Y", "4h", 0, 0.1665, 0.5], ["O", "4i", 0.2256, 0, 0.7158], ["O", "8j", 0.2439, 0.3272, 0.7141]], "relaxed_in": "r²SCAN+U (U = 1 eV on Ce)", "starting_structure": "a calculated one from the Alexandria database"}, "values": {"magnetic_order": "ferromagnetic", "kind_of_order_is_decided_in_this_method": false, "net_moment_μB_per_formula_unit": 1.0, "magnetisation_T": 0.067, "site_moments_μB": {"Ce": 0.93}, "list_of_orders": [{"order": "spins opposed in all of the Ce–Ce pairs at 5.87 Å, none at 6.01 Å and all at 6.82 Å", "energy_meV_per_magnetic_atom": 0.0}, {"order": "parallel spins", "energy_meV_per_magnetic_atom": 0}, {"order": "spins opposed in all of the Ce–Ce pairs at 5.87 Å, 2/3 at 6.01 Å and none at 6.82 Å", "energy_meV_per_magnetic_atom": 0.3}, {"order": "spins opposed in all of the Ce–Ce pairs at 5.87 Å, 2/3 at 6.01 Å and all at 6.82 Å", "energy_meV_per_magnetic_atom": 0.3}]}, "ground_state": {"method": "r²SCAN+U", "program": "dft", "energy_above_hull_meV_per_atom": 26}, "notes_on_the_results": {"notes": ["By their coarse meshes of k-points, the list's energies can be several meV off.", "The lowest orders that were compared lie within 1 meV per magnetic atom of each other, so in this method the crystal would order only below about 10 K, if at all, unless other pairs of spins couple more strongly.", "The magnetic order is undecided, since the lowest states are too close to rank with confidence. One of them has opposed spins and no net moment, and the values are for another.", "This is the lowest state found from seven collinear starts. The list's distances and energies, per Ce, are from rougher runs with fewer k-points, on the structure relaxed from parallel spins. With the full k-points, and relaxed only where that promised a gain, the best other state lies within 0.1 meV per Ce of it. The gap depends on the order: in r²SCAN+U and on the same k-points, another state, with opposed spins and no net moment, has a gap that is 0.05 eV wider. The list leaves out further states, from +0.3 up."]}}